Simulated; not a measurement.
{"formula": "Tl2Sn2S3", "space_group": "C2/c", "property": "band gap", "method": {"name": "HSE06, without phonons or spin–orbit coupling, but for the values that name the coupling", "program": "dft", "known_error": "In our tests on 150 semiconductors to which it gave 1 to 4 eV, HSE06 missed the measured gap by 0.3 eV on average, and was up to about 1 eV too narrow in ionic ones."}, "notes": ["HSE06's band edges were sought on its k-mesh, at points where the ground state's bands lie at or near their edges, and where its own levels pointed to a narrower gap. So a place that symmetry doesn't fix is usually taken from those bands, and is only rough.", "The change that spin–orbit coupling makes to the gap is from HSE06 made self-consistent with it.", "In our tests on 16 gaps under 4 eV, HSE06 with the coupling was 0.2 eV narrower than measured on average, and it can be 1 eV narrower in an ionic crystal.", "Coordinates of k are in the reciprocal axes of the conventional cell."], "values": {"band_gap_eV": 1.08, "gap_type": "indirect", "valence_top_at": "zone-boundary point k = (1, 0, 0)", "conduction_bottom_at": "Γ", "least_direct_gap_eV": 1.37, "least_direct_gap_at": "near k = (0, 0.08, 0)", "band_gap_with_spin_orbit_eV": 1.01, "least_direct_gap_with_spin_orbit_eV": 1.31}, "structure": {"cell": {"a": 14.218, "b": 7.952, "c": 7.044, "beta": 106.02}, "sites": [["Tl", "8f", 0.1181, 0.1061, 0.015], ["Sn", "8f", 0.1202, 0.369, 0.4569], ["S", "4e", 0, 0.5877, 0.25], ["S", "8f", 0.2262, 0.4186, 0.1874]], "relaxed_in": "r²SCAN+rVV10", "starting_structure": "a calculated one from the Materials Project"}, "ground_state": {"method": "r²SCAN+rVV10", "program": "dft", "energy_above_hull_meV_per_atom": 0, "band_gap_eV": 0.82, "band_gap_with_spin_orbit_eV": 0.75, "magnetic_order": "none"}, "run_times": {"this_property": ["HSE06 single point with band energies, 2 runs (14 atoms): 16 s (12 k-points, bands at 2 k-points) and 47 s (48 k-points, bands at 3 k-points) on 16 vCPUs (AMD EPYC).", "HSE06+SOC single point with band energies (14 atoms, 12 k-points, bands at 2 k-points): 89 s on 32 vCPUs (AMD EPYC).", "Together these used 64 vCPU-minutes."]}}